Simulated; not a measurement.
{"subject": "Diffusion of one Mn adatom at an A step (with a square microfacet) of Rh(111)", "series": ["Adatoms at an A step (with a square microfacet) of Rh(111), in which the adatom changes", "Mn adatoms at an A step (with a square microfacet) of metals' close-packed faces, in which the substrate's metal changes"], "substrate": "The cell has Rh₈₀ and one adatom, in 10.69 × 11.02 Å at 90°, and is 24.1 Å high. It was cut from the fcc crystal (a = 3.780 Å in PBEsol), with close-packed rows along x, and its lowest 40 atoms are held. The slab is the vicinal (3 2 2) face, whose straight steps have no kinks and lie only four or five rows apart. The clean slab was relaxed in each semilocal method, also from one random shake, which found nothing lower by over 0.02 eV. No other reconstruction was tried, whatever the real face does.", "method": {"PBEsol": "Plane-wave PAW in the DFT code, with a cutoff of 420 eV (the middle of a smooth one), 3 × 3 k-points centred on Γ, Gaussian smearing of 0.15 eV extrapolated to zero, and a dipole correction. Spin is collinear, with a free moment. Each site and saddle is converged to 0.03 eV/Å on DFT's own forces, and each saddle's DFT curvature along its path is negative or nearly zero, unless a doubt says otherwise. Forces had an SCF tolerance of 1e-6 eV an atom, which is looser than the default. Each energy had the default, and the program's search for lower electronic states. In a magnetic slab that search keeps the order of the slab's moments.", "r²SCAN+rVV10": "Converged in the same way at its own lattice constant (+0.2%), with a cutoff of 510 eV. Its points began at PBEsol's, and it had no search of its own for other sites or paths.", "RPBE": "Converged in the same way at its own lattice constant (+1.9%), with a cutoff of 420 eV. Its points began at PBEsol's, and it had no search of its own for other sites or paths.", "search": "The learned potential PET-OMat-S v1.0.0, corrected to this case's 33 PBEsol points, proposed the structures. From 18 unlike places it found 6 sites and traced 5 paths between sites, and 3 exchanges with one surface atom, of which DFT followed the lowest if it came within about 0.6 eV of the hops. Every energy here is DFT's, but which sites a saddle joins, and the stability of each point in other directions, rest on that corrected potential.", "left_out": "The energies have no zero-point or thermal part, and no spin–orbit coupling. The cell is neutral, and the surface has no defects but those named."}, "known_errors": ["Against 5 measured barriers along steps, r²SCAN+rVV10's median error is 35% (0.27 eV), and against 10 measured Ehrlich–Schwoebel barriers it is 0.15 eV (120% of their mean size), with 0.68 eV the worst. PBEsol's are 39% and 136%, and RPBE's 30% and 98%. Always guessing the median measured value would err by 18% and 0.05 eV (44%), so both miss our marks. It was noticed afterwards that one measured descent probably counts from a trap at the step's brink. Counted so, r²SCAN+rVV10's median error falls to 0.10 eV (85%), which still misses. Real steps have kinks, at which descent can be easier. On flat faces, mostly of metals, r²SCAN+rVV10's barriers have a median error of 26% against 87 measurements, which misses our mark of 20%.", "Against 26 measured adsorption energies of metal atoms, nearly all on metals, r²SCAN+rVV10's median error is 26% (0.53 eV; always guessing the measured median gives 15%), and it binds too strongly in 21. That misses our mark of 10%.", "A harder search from other starts, begun on another potential, was made for 7 random cases of this sort (1 slower one had not ended, and may do worse). It changed none of 27 barriers by over 0.03 eV, and 1 more had a value in only one of the searches. Rearranged structures are only met by chance, and it met one over 0.1 eV below the usual search's lowest in none of those cases.", "In 4 random cases at steps, one more layer with a finer k-mesh and more vacuum changed barriers by a mean of 0.02 eV (4% of their mean size) and at most 0.05 eV, and adsorption energies by a mean of 0.01 eV (1% or less of their mean size) and at most 0.01 eV. It changed one case's Ehrlich–Schwoebel barriers by more, from +0.09 to -0.06 eV by a hop, and from -0.07 to -0.16 by exchange. Wider terraces weren't tried. "], "meanings": "An adsorption energy is from the clean slab and the free atom, and is negative where the atom binds. The terrace's hop runs along the step, between the first and second rows behind the edge's own. A barrier for descending counts from the lowest site at the brink, or from the terrace's if the brink has none. An Ehrlich–Schwoebel barrier is the descent's saddle less that of the terrace's hop. In an exchange the adatom takes the place of an atom of the edge, and pushes it out to the step's foot. Exchange on the terrace and along the foot isn't covered, though on some (100) faces it is the terrace's easier move.", "doubts": ["Some of these results are doubtful; see the notes after them."], "energies_eV": {"barrier for hopping on the terrace": {"PBEsol": 0.139, "r²SCAN+rVV10": 0.111, "RPBE": 0.114}, "barrier for hopping along the step's foot": {"PBEsol": 0.48, "r²SCAN+rVV10": 0.414, "RPBE": 0.405}, "barrier for descending by a hop": {"PBEsol": 0.498, "r²SCAN+rVV10": 0.461, "RPBE": 0.411}, "Ehrlich–Schwoebel barrier, by a hop": {"PBEsol": 0.514, "r²SCAN+rVV10": 0.509, "RPBE": 0.423}, "barrier for descending by exchange": {"PBEsol": 0.614, "r²SCAN+rVV10": 0.702, "RPBE": 0.576}, "Ehrlich–Schwoebel barrier, by exchange": {"PBEsol": 0.63, "r²SCAN+rVV10": 0.751, "RPBE": 0.588}, "energy at the step's foot, from the terrace": {"PBEsol": -0.99, "r²SCAN+rVV10": -0.951, "RPBE": -0.823}, "adsorption energy at the step's foot": {"PBEsol": -4.963, "r²SCAN+rVV10": -4.685, "RPBE": -3.879}}, "agreement_between_methods": ["The barrier for hopping along the step's foot spans 0.075 eV among these 3 methods, or 17% of their mean size.", "The adsorption energy at the step's foot spans 1.084 eV among these 3 methods, or 24% of their mean size.", "Of descent by a hop and descent by exchange, descent by a hop is lower in PBEsol, r²SCAN+rVV10 and RPBE.", "They agree on the sign of each energy that more than one of them gives."], "rates_per_second": {"about": "At 25, 100, 250 and 400 °C, for crossing one copy of that saddle from the site that its barrier counts from, by transition-state theory with no tunnelling or recrossing. Every method takes PBEsol's prefactors, which treat the adatom alone, on a held slab, as a quantum harmonic oscillator. The prefactors haven't been checked against measurements, and an error of 0.1 eV in a barrier changes a rate 49-fold at 25 °C and 5.6-fold at 400 °C.", "hopping on the terrace": {"prefactor": "2.2e12, 2.2e12, 2.2e12, 2.2e12 (from vibrations of 2.9, 3.0 and 6.0 THz at the site, and 3.8 and 6.2 THz across the saddle)", "note": "The barrier is under 3 kT from 250 °C in r²SCAN+rVV10 and RPBE, and from 400 °C in PBEsol. The motion is then no longer by separate hops, and the rate is only a scale.", "PBEsol": "9.8e9, 2.9e10, 1.0e11, 2.0e11", "r²SCAN+rVV10": "2.9e10, 7.0e10, 1.9e11, 3.2e11", "RPBE": "2.6e10, 6.4e10, 1.8e11, 3.1e11", "fastest_over_slowest": "3, 2.4, 1.9, 1.6"}, "hopping along the step's foot": {"prefactor": "4.5e12, 4.5e12, 4.4e12, 4.4e12 (from vibrations of 3.7, 4.0 and 5.5 THz at the site, and 3.0 and 6.2 THz across the saddle)", "PBEsol": "3.5e4, 1.5e6, 1.1e8, 1.1e9", "r²SCAN+rVV10": "4.5e5, 1.1e7, 4.6e8, 3.5e9", "RPBE": "6.4e5, 1.5e7, 5.6e8, 4.1e9", "fastest_over_slowest": "19, 10, 5.3, 3.6"}, "descending by a hop": {"prefactor": "1.9e12, 1.9e12, 1.9e12, 1.9e12 (from vibrations of 2.2, 2.9 and 6.2 THz at the site, and 3.5 and 5.8 THz across the saddle)", "PBEsol": "7.1e3, 3.5e5, 3.0e7, 3.5e8", "r²SCAN+rVV10": "3.0e4, 1.1e6, 6.7e7, 6.6e8", "RPBE": "2.1e5, 5.2e6, 2.0e8, 1.6e9", "fastest_over_slowest": "30, 15, 6.9, 4.5"}, "descending by exchange": {"prefactor": "2.2e12, 2.2e12, 2.2e12, 2.2e12 (assumed to be that for hopping on the terrace, so these rates may be tenfold off or more)", "PBEsol": "9.2e1, 1.1e4, 2.7e6, 5.6e7", "r²SCAN+rVV10": "3.0e0, 7.3e2, 3.8e5, 1.2e7", "RPBE": "4.0e2, 3.7e4, 6.2e6, 1.1e8", "fastest_over_slowest": "1.3e2, 50, 16, 8.8"}}, "sites_and_saddles_in_PBEsol": {"terrace site": {"nearest_neighbours_A": "1 Rh at 2.44, 2 Rh at 2.45", "distance_beyond_the_edge's_row_A": -3.0, "height_over_the_edge's_row_A": 1.92, "most_displaced_atom_of_the_slab": "Rh, by 0.07 Å", "adatom's_Bader_charge_e": 0.63, "adatom's_Hirshfeld_moment_muB": 4.16, "cell's_moment_muB": 3.79, "change_in_the_work_function_eV": -0.51, "atoms_around_the_adatom_A": "Mn 0.00 0.00 0.00; Rh 0.00 1.20 -2.12; Rh 1.38 -1.14 -1.66; Rh -1.39 -1.14 -1.66; Rh 0.00 -3.33 -1.28; Rh 2.67 1.14 -2.12; Rh -2.68 1.14 -2.12; Rh 0.00 -0.79 -3.94"}, "saddle on the terrace": {"energy_over_the_terrace_site_eV": 0.139, "nearest_neighbours_A": "1 Rh at 2.37, 1 Rh at 2.38", "distance_beyond_the_edge's_row_A": -3.42, "height_over_the_edge's_row_A": 1.96, "most_displaced_atom_of_the_slab": "Rh, by 0.08 Å", "adatom's_Bader_charge_e": 0.63, "adatom's_Hirshfeld_moment_muB": 4.24, "cell's_moment_muB": 3.81, "change_in_the_work_function_eV": -0.54, "adatom's_rough_share_of_the_motion_along_the_path": 0.98, "atoms_around_the_adatom_A": "Mn 0.00 0.00 0.00; Rh -0.78 0.78 -2.10; Rh 0.63 -1.60 -1.64; Rh 1.92 0.72 -2.03; Rh -2.07 -1.52 -1.60; Rh 3.27 -1.53 -1.64; Rh 0.60 3.02 -2.54; Rh -0.75 -3.76 -1.24; Rh -3.43 0.72 -2.08; Rh -0.75 -1.21 -3.91"}, "site at the brink": {"energy_over_the_terrace_site_eV": 0.155, "nearest_neighbours_A": "2 Rh at 2.45, 1 Rh at 2.51", "distance_beyond_the_edge's_row_A": -1.55, "height_over_the_edge's_row_A": 1.97, "most_displaced_atom_of_the_slab": "Rh, by 0.05 Å", "adatom's_Bader_charge_e": 0.61, "adatom's_Hirshfeld_moment_muB": 4.26, "cell's_moment_muB": 4.23, "change_in_the_work_function_eV": -0.56, "atoms_around_the_adatom_A": "Mn 0.00 0.00 0.00; Rh 1.37 0.32 -2.00; Rh -1.37 0.32 -2.00; Rh 0.00 -1.93 -1.60; Rh 0.00 2.55 -2.45; Rh 2.68 -1.90 -1.61; Rh -2.68 -1.90 -1.61"}, "saddle of the descent by a hop": {"energy_over_the_terrace_site_eV": 0.652, "nearest_neighbours_A": "2 Rh at 2.37", "distance_beyond_the_edge's_row_A": 0.79, "height_over_the_edge's_row_A": 1.79, "most_displaced_atom_of_the_slab": "Rh, by 0.05 Å", "adatom's_Bader_charge_e": 0.56, "adatom's_Hirshfeld_moment_muB": 4.39, "cell's_moment_muB": 4.08, "change_in_the_work_function_eV": -0.6, "adatom's_rough_share_of_the_motion_along_the_path": 0.99, "atoms_around_the_adatom_A": "Mn 0.00 0.00 0.00; Rh 1.38 0.43 -1.88; Rh -1.38 0.43 -1.88; Rh 0.00 2.62 -2.29; Rh 1.34 -1.61 -3.56; Rh -1.34 -1.61 -3.56; Rh 0.00 0.65 -4.11"}, "saddle of the descent by exchange": {"energy_over_the_terrace_site_eV": 0.769, "nearest_neighbours_A": "1 Rh at 2.26, 1 Rh at 2.34, 1 Rh at 2.56, 1 Rh at 2.63", "distance_beyond_the_edge's_row_A": -0.63, "height_over_the_edge's_row_A": 1.2, "most_displaced_atom_of_the_slab": "Rh, by 1.21 Å, with its neighbours 1 Mn at 2.26, 1 Rh at 2.40, 1 Rh at 2.44, 1 Rh at 2.71 Å", "adatom's_Bader_charge_e": 0.58, "adatom's_Hirshfeld_moment_muB": 3.62, "cell's_moment_muB": 3.34, "change_in_the_work_function_eV": -0.22, "adatom's_rough_share_of_the_motion_along_the_path": 0.4, "atoms_around_the_adatom_A": "Mn 0.00 0.00 0.00; Rh -0.97 -1.86 -0.85; Rh 1.05 1.47 -1.49; Rh -1.65 1.36 -1.41; Rh 2.27 -0.85 -1.01; Rh -3.16 -0.81 -0.99; Rh 1.00 -0.62 -3.22; Rh -1.64 -0.63 -3.17; Rh -0.33 1.66 -3.70; Rh -0.33 3.62 -1.90; Rh -0.26 -2.96 -2.86; Rh 3.67 1.37 -1.46"}, "site at the step's foot": {"energy_over_the_terrace_site_eV": -0.99, "nearest_neighbours_A": "1 Rh at 2.48, 1 Rh at 2.49, 1 Rh at 2.61, 1 Rh at 2.62, 1 Rh at 2.63", "distance_beyond_the_edge's_row_A": 2.27, "height_over_the_edge's_row_A": -0.05, "most_displaced_atom_of_the_slab": "Rh, by 0.05 Å", "adatom's_Bader_charge_e": 0.67, "adatom's_Hirshfeld_moment_muB": 3.97, "cell's_moment_muB": 3.45, "change_in_the_work_function_eV": -0.19, "atoms_around_the_adatom_A": "Mn 0.00 0.00 0.00; Rh 1.37 0.20 -2.06; Rh -1.37 0.20 -2.06; Rh 1.34 2.21 -0.38; Rh -1.34 2.22 -0.38; Rh 0.00 -2.05 -1.65; Rh 0.00 2.47 -2.59; Rh 2.68 -2.05 -1.69; Rh -2.68 -2.05 -1.69"}, "saddle along the step's foot": {"energy_over_the_terrace_site_eV": -0.51, "nearest_neighbours_A": "1 Rh at 2.36, 2 Rh at 2.67, 1 Rh at 2.70", "distance_beyond_the_edge's_row_A": 2.77, "height_over_the_edge's_row_A": -0.09, "most_displaced_atom_of_the_slab": "Rh, by 0.14 Å", "adatom's_Bader_charge_e": 0.68, "adatom's_Hirshfeld_moment_muB": 4.2, "cell's_moment_muB": 3.78, "change_in_the_work_function_eV": -0.26, "adatom's_rough_share_of_the_motion_along_the_path": 0.98, "atoms_around_the_adatom_A": "Mn 0.00 0.00 0.00; Rh 0.00 0.74 -2.24; Rh 1.34 -1.55 -1.70; Rh -1.34 -1.55 -1.70; Rh 0.00 2.66 -0.46; Rh 2.68 0.70 -2.10; Rh -2.68 0.70 -2.10; Rh 2.67 2.71 -0.45; Rh -2.67 2.71 -0.45; Rh 0.00 -3.84 -1.29; Rh 0.00 -1.23 -4.01"}}, "clean_surface": {"work_function_eV": {"PBEsol": 5.1, "r²SCAN+rVV10": 5.03, "RPBE": 4.79}, "largest_Hirshfeld_moment_of_an_atom_muB": {"PBEsol": 0.0, "r²SCAN+rVV10": 0.74, "RPBE": 0.0}}, "free_atom": {"moment_muB": {"PBEsol": 5.0, "r²SCAN+rVV10": 5.0, "RPBE": 5.0}}, "notes_on_the_results": {"doubts": ["The clean slab is magnetic in r²SCAN+rVV10 (up to 0.74 μB on an atom), but not in PBEsol and RPBE. That magnetism may be an error of the functional, which its values then carry."]}, "run_times": ["r²SCAN+rVV10 relaxation of a bulk metal in the DFT code (1 atoms): 9 s on 8 vCPUs (AMD EPYC).", "r²SCAN+rVV10 relaxation of a clean slab (80 atoms): 2,381 s on 16 vCPUs (AMD EPYC).", "PBEsol relaxation of a bulk metal in the DFT code (1 atoms): 8 s on 8 vCPUs (AMD EPYC).", "PBEsol relaxation of a clean slab, 2 runs (80 atoms): 177 to 420 s each on 16 vCPUs (AMD EPYC).", "search for sites and paths on the learned potential PET-OMat-S v1.0.0 (81 atoms): 173 s on 8 vCPUs (Intel Xeon).", "PBEsol single points that steer the search in the DFT code, 7 runs (81 atoms): 16 to 30 s each on one H100.", "search for sites and paths on the learned potential PET-OMat-S v1.0.0, corrected to the DFT points so far, 3 runs (81 atoms): 125 to 182 s each on 8 vCPUs (Intel Xeon).", "PBEsol points that settle a minimum, and its search for lower states, in the DFT code, 4 runs (81 atoms): 30 to 37 s each on one H100.", "PBEsol points that settle a saddle, and its search for lower states, in the DFT code, 4 runs (81 atoms): 36 to 43 s each on one H100.", "PBEsol single point of a clean slab, with the search for lower states, in the DFT code (80 atoms): 501 s on 16 vCPUs (AMD EPYC).", "PBEsol states of a free atom in the DFT code (1 atoms): 10 s on 8 vCPUs (AMD EPYC).", "PBEsol single points for the adatom's vibrations in the DFT code, 6 runs (81 atoms): 32 to 52 s each on one H100.", "r²SCAN+rVV10 single point of a clean slab, with the search for lower states, in the DFT code (80 atoms): 1,516 s on 16 vCPUs (AMD EPYC 9755).", "r²SCAN+rVV10 states of a free atom in the DFT code (1 atoms): 39 s on 8 vCPUs (AMD EPYC).", "r²SCAN+rVV10 points that settle a minimum, and its search for lower states, in the DFT code, 3 runs (81 atoms): 55 to 67 s each on one H100.", "r²SCAN+rVV10 points that settle a saddle, and its search for lower states, in the DFT code, 4 runs (81 atoms): 64 to 77 s each on one H100.", "RPBE relaxation of a bulk metal in the DFT code (1 atoms): 8 s on 8 vCPUs (AMD EPYC).", "RPBE relaxation of a clean slab, 2 runs (80 atoms): 194 to 525 s each on 16 vCPUs (AMD EPYC).", "RPBE single point of a clean slab, with the search for lower states, in the DFT code (80 atoms): 476 s on 16 vCPUs (AMD EPYC).", "RPBE states of a free atom in the DFT code (1 atoms): 13 s on 8 vCPUs (AMD EPYC).", "RPBE points that settle a minimum, and its search for lower states, in the DFT code, 3 runs (81 atoms): 29 to 35 s each on one H100.", "RPBE points that settle a saddle, and its search for lower states, in the DFT code, 4 runs (81 atoms): 34 to 54 s each on one H100."]}